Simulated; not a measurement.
{"formula": "K3Fe5(PO4)6", "space_group": "C2/c", "property": "orbital make-up of the electronic states", "method": {"name": "r²SCAN+U (U = 2.5 eV on Fe), with Löwdin's projections of the states", "program": "our DFT code", "known_error": "In our tests on eleven compounds of Cr to Ni, VASP's U, which acts on other orbitals than our DFT code's, gave the d states 1 to 9 points more of the valence edge, in one made the lowest empty state another band's, and moved the d states' centre up by up to 0.4 eV and the anion's p down by up to 0.6 in the five where those were compared, while another choice of orbitals often changes a share by 10 to 60% of itself."}, "notes": ["Our DFT code projects the states on free atoms' orbitals, made orthogonal by Löwdin's method, and our own script averages over energy, so counts and shares are approximate.", "A shell's centre is the mean energy of the middle 80% of its filled states, over all its element's atoms, and its marks are the means around their 10% and 90% points. Its count includes its share of the bonds, so a formally empty shell has one too.", "What a shell has below the lowest energy that is counted, as in the 2s bands of N, O and F, is left out, so its count can be short.", "Energies are from the valence-band top, and states are counted down to −12 eV, or −17 for K 3p. A shell may have gaps between its marks, so its centre is a mean and needn't be a level. Weight in a distant band can pull a mark far out, and the centre too.", "The U lowers the filled states of the shell that it acts on and raises the empty ones, so these figures depend on its size.", "The shares of the highest filled and the lowest empty state are means over any states that are degenerate with them. Those within 0.3 eV can differ, since a flatter band nearby can outweigh that state.", "The rest of the states lies in shells that aren't named, such as most elements' outer s, or in no orbital, as between the atoms. Most metals' empty p shells aren't projected on, so their neighbours' counts and shares take in part of that weight.", "The remaining notes are on the crystal's structure and ground state.", "In our tests on oxides, the gap in r²SCAN with a U missed measured ones by 0.5 eV on average, and was about as often too wide as too narrow.", "r²SCAN+U can choose the wrong magnetic order, or give one to a crystal that really has none."], "caution": "The crystal's structure or ground state is in some doubt; see the notes after the results.", "structure": {"cell": {"a": 6.484, "b": 31.124, "c": 10.731, "beta": 90.14}, "sites": [["K", "4e", 0, 0.5596, 0.25], ["K", "8f", 0.1479, 0.1382, 0.5133], ["Fe", "4c", 0.25, 0.25, 0], ["Fe", "4e", 0, 0.307, 0.25], ["Fe", "4e", 0, 0.6895, 0.25], ["Fe", "8f", 0.2468, 0.4501, 0.078], ["P", "4e", 0, 0.2184, 0.25], ["P", "4e", 0, 0.7784, 0.25], ["P", "8f", 0.1463, 0.3511, 0.002], ["P", "8f", 0.2472, 0.4696, 0.3765], ["O", "8f", 0.0043, 0.347, 0.1148], ["O", "8f", 0.013, 0.3529, 0.8826], ["O", "8f", 0.0373, 0.2547, 0.8592], ["O", "8f", 0.0381, 0.2517, 0.1413], ["O", "8f", 0.0552, 0.055, 0.5934], ["O", "8f", 0.0643, 0.4437, 0.4277], ["O", "8f", 0.1881, 0.1941, 0.7246], ["O", "8f", 0.1885, 0.809, 0.7775], ["O", "8f", 0.2066, 0.1874, 0.0024], ["O", "8f", 0.2278, 0.1076, 0.9901], ["O", "8f", 0.2259, 0.4782, 0.2351], ["O", "8f", 0.2489, 0.4848, 0.9336]], "relaxed_in": "r²SCAN+U (U = 2.5 eV on Fe)", "starting_structure": "a measured one from the Crystallography Open Database"}, "values": {"filled_shells": {"K 3p": {"electrons_per_atom": 6.0, "centre_eV": -11.37, "lower_mark_eV": -12.1, "upper_mark_eV": -11.1}, "Fe 3d": {"electrons_per_atom": 5.6, "centre_eV": -5.91, "lower_mark_eV": -7.8, "upper_mark_eV": -2.1}, "P 3p": {"electrons_per_atom": 1.0, "centre_eV": -5.24, "lower_mark_eV": -7.1, "upper_mark_eV": -2.7}, "O 2p": {"electrons_per_atom": 5.1, "centre_eV": -3.07, "lower_mark_eV": -6.9, "upper_mark_eV": -0.8}}, "shares_within_0.3_eV_of_the_valence_band_top_percent": {"O 2p": 94, "Fe 3d": 4, "the rest": 1}, "shares_within_0.3_eV_of_the_conduction_band_bottom_percent": {"Fe 3d": 91, "O 2p": 7, "P 3p": 1, "the rest": 1}, "shares_of_the_highest_filled_state_percent": {"O 2p": 92, "Fe 3d": 6, "the rest": 2}, "shares_of_the_lowest_empty_state_percent": {"Fe 3d": 92, "O 2p": 6, "the rest": 1}}, "ground_state": {"method": "r²SCAN+U", "program": "our DFT code", "energy_above_hull_meV_per_atom": 0, "magnetic_order": "antiferromagnetic"}, "notes_on_the_results": {"notes": ["The highest energy at which K 3p holds most of the states is −11.02 eV, and the next band begins 1.85 eV above that.", "The remaining notes are on the crystal's structure and ground state.", "A non-collinear magnetic order, of which none was calculated, is likely to be lower."]}, "run_times": {"this_property": ["Our DFT code, r²SCAN+U single point with density of states (152 atoms, 3×3×3 k-mesh, 120-point k-mesh for the density of states, spin-polarised): 81 min on 32 vCPUs (Intel Xeon)."]}}